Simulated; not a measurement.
{"formula": "Ba3CoNb2O9", "space_group": "P-3m1", "property": "electronic permittivity and Born charges", "method": {"name": "HSE06 perturbation theory, with the ions held, on the structure from r²SCAN+U (U = 2.3 eV on Co), in its magnetic order and averaged over that order's domains", "program": "dft", "known_error": "In our tests of HSE06 on 15 magnetic insulators, beside four in which it gave no value or didn't finish, the electronic permittivity was typically 6% from the measured one, and no crystal's mean error was much over 10%, except in two compounds of Eu, whose values were 20 and 51% too high."}, "notes": ["The indices and the reflectance, at normal incidence, hold well below the gap and above the vibrations, and the polarisability is by Clausius and Mossotti's relation. A single permittivity is a mean over directions, and the single index and the reflectance follow from the mean electronic permittivity. The principal indices are listed lowest first, and the birefringence is their spread.", "Tensors have x along a and y in the plane of a and b, and a Born tensor is that of the atom at its site's listed position, with a row for each direction of the field. An element's sites are numbered in the structure's order.", "The structure's stability wasn't tested in HSE06.", "The remaining notes are on the crystal's structure and ground state.", "In our tests on oxides, the gap in r²SCAN with a U missed measured ones by 0.5 eV on average, and was about as often too wide as too narrow.", "r²SCAN+U can choose the wrong magnetic order, or give one to a crystal that really has none."], "caution": "Some of these results are doubtful; see the notes after them.", "values": {"electronic_permittivity": 4.59, "refractive_index": 2.14, "principal_refractive_indices": [2.128, 2.149, 2.149], "birefringence": 0.021, "reflectance_below_the_gap": 0.132, "electronic_polarisability_Å3_per_formula_unit": 26.8, "electronic_permittivity_tensor": [[4.62, 0, 0], [0, 4.62, 0], [0, 0, 4.53]], "born_charges_e": [{"site": "Ba1", "mean": 2.75, "tensor": [[3.0, 0, 0], [0, 3.0, 0], [0, 0, 2.24]]}, {"site": "Ba2", "mean": 2.8, "tensor": [[2.69, 0, 0], [0, 2.69, 0], [0, 0, 3.02]]}, {"site": "Co", "mean": 2.78, "tensor": [[2.7, 0, 0], [0, 2.7, 0], [0, 0, 2.93]]}, {"site": "Nb", "mean": 6.87, "tensor": [[7.02, 0, 0], [0, 7.02, 0], [0, 0, 6.55]]}, {"site": "O1", "mean": -3.03, "tensor": [[-1.9, 0, 0], [0, -4.19, -1.71], [0, -1.54, -2.99]]}, {"site": "O2", "mean": -2.63, "tensor": [[-3.06, 0.69, -0.83], [0.69, -2.27, 0.48], [-0.87, 0.5, -2.56]]}]}, "structure": {"cell": {"a": 5.784, "c": 7.114}, "sites": [["Ba", "1a", 0, 0, 0], ["Ba", "2d", "1/3", "2/3", 0.3357], ["Co", "1b", 0, 0, 0.5], ["Nb", "2d", "1/3", "2/3", 0.8227], ["O", "3e", 0.5, 0, 0], ["O", "6i", 0.1722, 0.8278, 0.6753]], "relaxed_in": "r²SCAN+U (U = 2.3 eV on Co)", "starting_structure": "a calculated one from the Materials Project"}, "ground_state": {"method": "r²SCAN+U", "program": "dft", "energy_above_hull_meV_per_atom": 0, "magnetic_order": "antiferromagnetic"}, "notes_on_the_results": {"notes": ["The field's k-mesh was a little too coarse. So HSE06's response is corrected by half of the change that PBEsol+U shows from that mesh to a converged one, since HSE06's electronic permittivity changed by about that share in our tests. Uncorrected, the mean electronic permittivity is 4.55."]}, "run_times": {"this_property": ["HSE06 single point (30 atoms, 12 k-points, spin-polarised): 6.4 min on 16 vCPUs (Intel Xeon).", "HSE06 DFPT permittivity and Born charges with their ground state (30 atoms, 12 k-points, spin-polarised): 20 min on 32 vCPUs (AMD EPYC).", "PBEsol+U single point, 2 runs (30 atoms, 24 k-points, spin-polarised): 20 to 30 s each on 4 vCPUs.", "PBEsol+U single point, 2 runs (30 atoms, spin-polarised): 45 s (108 k-points) and 76 s (24 k-points) on 16 vCPUs.", "PBEsol+U search for the lowest filling of the orbitals (30 atoms, 9 k-points, spin-polarised, light settings): 75 s on 4 vCPUs (AMD EPYC).", "PBEsol+U single point with band energies, 2 runs (30 atoms, 108 k-points, spin-polarised): 45 s (bands at 27 k-points) and 63 s (bands at 75 k-points) on 16 vCPUs (AMD EPYC).", "PBEsol+U DFPT permittivity and Born charges with their ground state, 2 runs (30 atoms, spin-polarised): 1.9 min (12 k-points) and 11 min (45 k-points, 96-point k-mesh for the field's response in a reduced basis) on 16 vCPUs.", "Together these used 17 vCPU-hours."]}}